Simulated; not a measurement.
{"material": "amorphous SiO₂/largely crystalline HfO₂ with an oxide layer of 75% Ho and 25% Ba", "family": "dipole layers between amorphous silica and largely crystalline hafnia", "design": {"dopant": "Ba", "codopant": "Ho", "share": 75}, "added_cations_1e14_per_cm2": {"Ba": 1.81, "Ho": 5.44}, "method": "Learned potentials made this structure. NEP89 quenched the two films, and PET-MAD relaxed them, and then, with every mass set to 25 u, melted the middle of the stack at 5000 K, held it at 3200 K for 4.5 ps, cooled it to 1400 K in 9 ps and then to 100 K, and relaxed it. r²SCAN in our DFT code at 500 eV (PAW, Γ point, dipole correction) then relaxed it for up to 12 steps, towards 0.12 eV/Å. Atoms tagged 0 stayed where the potentials put them, and those tagged 2 moved as one body. The undoped stacks' and crystalline oxides' values were calculated beforehand in our DFT code, with the same PAW files. A threshold shift is the vacuum step of a blank, which is the same stack with a layer of HfO₂, less this stack's. The learned potential is poor for open 4f shells, so it melted Y in place of Ho, and only the DFT relaxation tells the two apart. There Ho is trivalent, with its 4f electrons held in the core, so their levels are left out of the gap.", "check_against_measurements": "This method missed its check: for six elements, differences between mean shifts were 0.32 V off, where 0.25 was allowed and predicting no change gives 0.44. That supports a large change's direction, and not its size. The other quantities are unchecked. No measured shift was compared for Ba. No measured shift was compared for Ho.", "limits": "There is no silicon channel, gate metal or fixed charge, and the layer was put at the interface by hand. The potentials have no explicit long-range electrostatics. PET-MAD's energies favour large dipoles more than r²SCAN's do, so it probably exaggerates differences between layers. The slab's free faces can set its gap. The melt's height is fixed by an assumed volume for each oxide, which the added thickness mostly repeats.", "note": "This is one small glass. Its step scatters from glass to glass by 0.6 to 1.2 V, depending on the layer, so only the mean of many is a prediction. A state's shares are as our DFT code divides it among the atoms, and another division would give other shares.", "caution": "Some of these results are doubtful; see the notes after them.", "zero_of_the_shifts": "The blank only adds HfO₂ to HfO₂, which should shift nothing, yet its vacuum step lies 0.26 ± 0.05 V from that of the stack with no layer, for an unknown cause. So the zero of these shifts is unsure by about that much, and those from the blank were mostly more negative than the measured ones.", "threshold_shift_of_all_cells_V": {"mean": -0.553, "standard_error": 0.078, "cells": 128, "mean_from_the_stack_with_no_layer": -0.289}, "r2SCAN": {"vacuum_step_hafnia_less_silica_eV": -1.556, "slab_gap_eV": 3.586, "highest_filled_state_shares": {"Si": 0.05, "O": 0.94, "Hf": 0.0, "Ho": 0.0, "Ba": 0.01}, "lowest_empty_state_shares": {"Si": 0.0, "O": 0.4, "Hf": 0.6, "Ho": 0.0, "Ba": 0.0}, "threshold_shift_V": -0.07, "largest_force_left_eV_per_angstrom": 0.077, "dopants": {"Ba": {"effective_coordination_number": 4.68, "oxygen_bond_angstrom": 2.611, "share_of_its_oxygens_on_Si": 0.64, "share_of_its_oxygens_on_Hf": 0.36}, "Ho": {"effective_coordination_number": 5.31, "oxygen_bond_angstrom": 2.25, "share_of_its_oxygens_on_Si": 0.33, "share_of_its_oxygens_on_Hf": 0.7}}, "Si_O_Si_bridges": 42, "oxygens_on_one_Si": 12, "O_O_bonds": 0}, "structure_from_the_learned_potentials": {"cell_angstrom": [10.5, 10.5, 29.0], "elements": "Si Si O O Si O O Si O Si Si Si O O O O Si Si O O O O Si O O O O O Si O Si O O O O O Si O Si O Si O O O O O O O O O Si O Si Si Si Si O Si O O O O O Si Si O O O O O O Si O O O O O O Hf O O O O O Hf O O Hf O Hf O O Hf O O O Hf Hf O Hf Hf O O Hf O O O O Hf Hf O Hf Hf Hf O O O O Hf O O O O O O O Hf O Hf Hf O O Hf O O O O Hf Hf Hf O Hf O O O Ho O Ho O O O Ho O Ho O O O O Ba Ba O Ho Ho", "tags": "1001111011100101110100101010010110101001110001111110100011100001001110101122122121122222211111211212222112122221212111122211111121222121212111221111111111111111111", "positions_angstrom": [[6.856, 4.039, 12.94], [10.06, 7.42, 6.104], [2.42, 7.739, 7.243], [3.439, 8.13, 9.633], [9.967, 0.392, 14.104], [0.677, 3.459, 9.328], [6.493, 5.791, 9.705], [6.4, 3.985, 6.651], [5.556, 9.435, 9.986], [1.651, 1.03, 11.961], [7.962, 2.251, 10.98], [7.18, 6.887, 5.798], [9.618, 8.591, 7.156], [2.991, 1.006, 12.869], [2.889, 2.609, 8.167], [0.539, 9.218, 9.343], [0.214, 3.197, 10.859], [7.813, 4.939, 9.264], [6.654, 5.325, 5.708], [10.296, 4.56, 11.619], [2.307, 5.9, 5.447], [6.117, 7.909, 5.068], [5.272, 5.377, 10.644], [0.992, 3.598, 6.641], [4.198, 4.483, 9.782], [8.722, 7.001, 5.238], [10.092, 6.839, 12.905], [6.251, 1.048, 8.215], [8.091, 9.01, 7.521], [5.651, 4.518, 11.984], [3.432, 8.661, 8.093], [1.951, 0.55, 10.465], [3.545, 9.819, 14.692], [0.709, 1.144, 8.088], [7.634, 3.597, 10.225], [4.889, 4.062, 7.22], [9.727, 5.298, 12.963], [2.571, 5.163, 7.921], [4.986, 8.916, 5.692], [2.312, 7.93, 13.16], [1.424, 10.45, 9.0], [8.424, 10.292, 14.214], [0.806, 8.001, 5.2], [0.138, 6.085, 6.865], [6.625, 2.439, 6.07], [7.244, 0.698, 16.566], [7.118, 0.935, 10.651], [8.075, 5.12, 12.913], [9.553, 2.045, 10.89], [9.129, 5.746, 9.396], [4.595, 8.388, 10.774], [2.778, 10.134, 8.086], [3.744, 8.476, 13.564], [1.266, 2.675, 7.976], [3.678, 4.028, 8.287], [6.469, 0.862, 6.59], [4.816, 6.832, 11.207], [3.335, 0.938, 14.441], [7.463, 2.545, 12.526], [7.447, 4.266, 7.85], [7.717, 10.283, 6.534], [4.834, 8.659, 7.299], [3.55, 8.438, 5.006], [6.645, 10.495, 9.437], [1.484, 5.181, 6.696], [7.299, 7.582, 7.284], [1.351, 2.627, 11.856], [7.889, 9.555, 9.01], [2.678, 9.71, 18.097], [5.354, 0.035, 5.665], [4.406, 9.116, 12.205], [2.321, 7.546, 5.628], [10.342, 7.868, 19.947], [0.41, 0.281, 12.758], [3.701, 4.355, 23.943], [6.146, 7.849, 23.991], [7.832, 0.899, 20.321], [6.466, 6.097, 22.179], [7.583, 0.849, 22.458], [2.53, 4.273, 20.276], [3.745, 6.094, 21.982], [2.751, 5.965, 18.293], [4.711, 7.611, 14.513], [9.0, 9.597, 21.982], [7.584, 4.348, 22.465], [8.954, 7.849, 23.939], [3.7, 0.85, 23.934], [2.335, 7.846, 22.46], [6.142, 0.845, 23.984], [0.682, 3.192, 15.431], [2.759, 2.665, 18.189], [2.566, 0.867, 20.27], [9.325, 9.625, 19.856], [10.423, 4.185, 19.852], [8.948, 0.851, 23.935], [7.872, 9.669, 18.45], [1.42, 4.404, 18.338], [10.248, 6.097, 23.568], [2.859, 7.841, 20.26], [2.335, 4.348, 22.465], [5.0, 9.595, 23.562], [6.465, 2.599, 22.176], [1.22, 9.598, 22.18], [9.17, 2.644, 19.934], [6.86, 8.29, 16.574], [6.145, 4.344, 23.994], [10.28, 4.67, 14.364], [8.994, 2.602, 21.982], [4.997, 6.096, 23.57], [2.332, 0.849, 22.463], [3.744, 2.605, 21.984], [9.323, 6.034, 19.764], [7.586, 7.847, 22.464], [6.73, 1.039, 18.52], [1.216, 6.096, 22.173], [7.839, 2.756, 18.425], [2.169, 7.738, 16.205], [7.843, 7.872, 20.32], [3.953, 2.489, 19.814], [8.952, 4.355, 23.94], [3.748, 9.595, 21.978], [1.215, 2.598, 22.173], [10.336, 0.981, 19.765], [0.21, 2.848, 17.325], [4.724, 1.642, 14.904], [5.542, 6.408, 19.156], [3.755, 9.7, 19.821], [5.121, 8.962, 18.526], [10.247, 9.596, 23.569], [3.813, 5.928, 19.938], [0.896, 7.845, 23.99], [0.891, 0.849, 23.992], [4.997, 2.598, 23.569], [7.885, 4.427, 20.364], [0.895, 4.345, 23.99], [0.136, 9.963, 15.252], [3.704, 7.848, 23.933], [6.802, 7.834, 18.557], [10.246, 2.598, 23.567], [6.481, 4.452, 18.652], [9.41, 7.697, 15.947], [8.723, 9.441, 16.399], [6.471, 9.596, 22.171], [8.994, 6.099, 21.982], [10.285, 9.644, 17.893], [4.15, 8.471, 16.458], [5.338, 2.543, 18.093], [0.705, 7.817, 14.625], [5.618, 4.886, 16.912], [6.448, 3.726, 14.458], [9.759, 1.937, 14.552], [6.999, 1.516, 14.636], [2.126, 4.339, 16.221], [4.158, 3.413, 16.366], [5.122, 0.767, 19.846], [0.11, 5.938, 18.139], [5.061, 4.178, 20.069], [7.909, 6.035, 18.263], [0.601, 6.99, 10.199], [7.4, 6.133, 15.412], [2.174, 1.705, 15.313], [1.266, 0.898, 18.109], [1.276, 7.797, 18.177]]}, "structure_after_r2SCAN": {"cell_angstrom": [10.5, 10.5, 29.0], "elements": "Si Si O O Si O O Si O Si Si Si O O O O Si Si O O O O Si O O O O O Si O Si O O O O O Si O Si O Si O O O O O O O O O Si O Si Si Si Si O Si O O O O O Si Si O O O O O O Si O O O O O O Hf O O O O O Hf O O Hf O Hf O O Hf O O O Hf Hf O Hf Hf O O Hf O O O O Hf Hf O Hf Hf Hf O O O O Hf O O O O O O O Hf O Hf Hf O O Hf O O O O Hf Hf Hf O Hf O O O Ho O Ho O O O Ho O Ho O O O O Ba Ba O Ho Ho", "tags": "1001111011100101110100101010010110101001110001111110100011100001001110101122122121122222211111211212222112122221212111122211111121222121212111221111111111111111111", "positions_angstrom": [[6.849, 4.036, 12.901], [10.06, 7.42, 6.104], [2.42, 7.739, 7.243], [3.437, 8.131, 9.632], [9.917, 0.44, 13.953], [0.682, 3.475, 9.314], [6.481, 5.808, 9.688], [6.4, 3.985, 6.651], [5.549, 9.447, 9.992], [1.631, 1.034, 11.91], [7.959, 2.266, 10.945], [7.18, 6.887, 5.798], [9.618, 8.591, 7.156], [2.921, 0.992, 12.886], [2.889, 2.609, 8.167], [0.519, 9.245, 9.343], [0.207, 3.217, 10.837], [7.804, 4.958, 9.254], [6.654, 5.325, 5.708], [10.286, 4.573, 11.594], [2.307, 5.9, 5.447], [6.117, 7.909, 5.068], [5.264, 5.39, 10.628], [0.992, 3.598, 6.641], [4.189, 4.487, 9.781], [8.722, 7.001, 5.238], [10.043, 6.872, 12.824], [6.251, 1.048, 8.215], [8.091, 9.01, 7.521], [5.632, 4.526, 11.969], [3.432, 8.661, 8.093], [1.994, 0.573, 10.427], [3.526, 9.819, 14.691], [0.709, 1.144, 8.088], [7.607, 3.622, 10.223], [4.889, 4.062, 7.22], [9.701, 5.328, 12.918], [2.571, 5.163, 7.921], [4.986, 8.916, 5.692], [2.235, 8.003, 13.105], [1.428, 10.455, 8.992], [8.357, 10.4, 14.06], [0.806, 8.001, 5.2], [0.138, 6.085, 6.865], [6.625, 2.439, 6.07], [7.295, 0.828, 16.43], [7.123, 0.944, 10.633], [8.054, 5.123, 12.86], [9.546, 2.067, 10.844], [9.122, 5.758, 9.379], [4.588, 8.395, 10.77], [2.778, 10.134, 8.086], [3.671, 8.502, 13.536], [1.266, 2.675, 7.976], [3.678, 4.028, 8.287], [6.469, 0.862, 6.59], [4.824, 6.844, 11.213], [3.26, 0.928, 14.456], [7.466, 2.552, 12.495], [7.447, 4.266, 7.85], [7.717, 10.283, 6.534], [4.834, 8.659, 7.299], [3.55, 8.438, 5.006], [6.64, 10.494, 9.434], [1.484, 5.181, 6.696], [7.299, 7.582, 7.284], [1.346, 2.635, 11.823], [7.879, 9.548, 9.01], [2.703, 9.807, 17.933], [5.354, 0.035, 5.665], [4.383, 9.127, 12.197], [2.321, 7.546, 5.628], [10.344, 7.996, 19.82], [0.357, 0.269, 12.619], [3.736, 4.486, 23.77], [6.182, 7.981, 23.818], [7.862, 1.036, 20.149], [6.502, 6.229, 22.006], [7.618, 0.981, 22.286], [2.557, 4.419, 20.097], [3.781, 6.226, 21.81], [2.81, 6.119, 18.105], [4.634, 7.604, 14.464], [9.035, 9.728, 21.809], [7.619, 4.48, 22.292], [8.989, 7.981, 23.767], [3.735, 0.982, 23.761], [2.37, 7.978, 22.288], [6.177, 0.976, 23.811], [0.656, 3.239, 15.357], [2.79, 2.789, 18.034], [2.578, 0.996, 20.088], [9.339, 9.756, 19.685], [10.454, 4.328, 19.7], [8.983, 0.983, 23.762], [7.876, 9.782, 18.294], [1.458, 4.551, 18.179], [10.283, 6.229, 23.395], [2.843, 7.964, 20.098], [2.37, 4.48, 22.292], [5.035, 9.727, 23.389], [6.5, 2.731, 22.004], [1.255, 9.73, 22.008], [9.219, 2.781, 19.751], [6.748, 8.468, 16.434], [6.181, 4.476, 23.821], [10.267, 4.729, 14.317], [9.029, 2.734, 21.81], [5.032, 6.227, 23.397], [2.367, 0.981, 22.29], [3.78, 2.737, 21.811], [9.33, 6.159, 19.597], [7.622, 7.978, 22.291], [6.767, 1.175, 18.367], [1.251, 6.228, 22.001], [7.867, 2.889, 18.256], [2.063, 7.805, 16.103], [7.856, 8.003, 20.157], [3.985, 2.61, 19.642], [8.987, 4.486, 23.767], [3.783, 9.726, 21.805], [1.25, 2.729, 22.0], [10.361, 1.103, 19.587], [0.193, 2.96, 17.252], [4.649, 1.666, 14.863], [5.59, 6.512, 19.022], [3.769, 9.821, 19.666], [5.098, 9.003, 18.433], [10.282, 9.728, 23.397], [3.849, 6.056, 19.769], [0.932, 7.977, 23.817], [0.926, 0.981, 23.819], [5.032, 2.729, 23.396], [7.912, 4.556, 20.189], [0.93, 4.477, 23.818], [0.062, 9.992, 15.102], [3.739, 7.98, 23.76], [6.819, 7.945, 18.389], [10.281, 2.73, 23.394], [6.505, 4.586, 18.465], [9.237, 7.783, 15.743], [8.702, 9.55, 16.248], [6.506, 9.728, 21.998], [9.029, 6.231, 21.809], [10.313, 9.738, 17.744], [4.061, 8.425, 16.432], [5.369, 2.663, 17.922], [0.607, 7.852, 14.546], [5.558, 5.036, 16.77], [6.411, 3.72, 14.412], [9.822, 1.988, 14.402], [6.864, 1.518, 14.513], [2.138, 4.39, 16.072], [4.173, 3.502, 16.226], [5.141, 0.88, 19.661], [0.15, 6.087, 18.004], [5.084, 4.297, 19.885], [7.93, 6.162, 18.08], [0.591, 7.016, 10.2], [7.109, 6.4, 15.1], [2.108, 1.663, 15.359], [1.313, 1.008, 17.961], [1.299, 7.934, 18.12]]}, "notes_on_the_results": {"known_limit": "Where our DFT code holds a lanthanide's 4f shell in the core, it uses pslibrary's PAW files with an added f projector. That projector was set by agreement with VASP, so a repeat in VASP isn't wholly independent. "}, "run_times": ["melt and quench of 2 cells with the learned potential PET-MAD, 64 runs (163 atoms): 2,783 to 5,676 s each on 4 vCPUs (AMD EPYC, Intel Xeon).", "r²SCAN relaxation in our DFT code, 128 runs (163 atoms): 131 to 1,271 s each on 16 vCPUs (AMD EPYC, Intel Xeon).", "HSE06 single point in our DFT code, 4 runs (163 atoms): 660 to 1,453 s each on 16 vCPUs (Intel Xeon)."]}